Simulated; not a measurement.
{"fragment": "RhF6", "formula": "RhF6", "covered_by": "C2H5*, 4 in the cell, or 4.0 a nm²", "face": "RhAl(110)", "about": "Part of a network of reactions for the thermal atomic layer deposition of RhAl on itself. The slab was cut from the crystal at rev-vdW-DF2's lattice (a = 2.990 Å), and is 6.4 Å thick, with its lowest 50% of atoms held and Al and Rh outermost. In rev-vdW-DF2 it had the lowest surface energy of 8 endings of 5 low-index faces that aren't polar, each in its smallest cell, at chemical potentials midway between those of the film's equilibria with its two neighbouring solids. In rev-vdW-DF2's tests of this slab with Cl, CO and an adatom, a finer k-mesh than the energies' moved an energy of adsorption by up to 0.04 eV (2.3%), a wider cell (where the site was the same) by 0.009 eV (0.5%), and more held layers by 0.06 eV (3.7%), where the percentages are of those energies' mean size.", "method": "Plane-wave PAW DFT in our DFT code. rev-vdW-DF2 made the structures and vibrations, from starts that learned potentials proposed, and r²SCAN+rVV10, optB88-vdW and RPBE are single points on those structures. optB88-vdW is close kin to rev-vdW-DF2, so their agreement shows little. RPBE has no dispersion, so it binds large fragments too weakly, to the slab and to each other. A star marks what is adsorbed. Energies are electronic, with no zero-point energy unless they say so. PET-MAD ran with D3 dispersion. The slab is Al32Rh32, with its lowest 32 atoms held, in a cell of 1.01 nm² by 25 Å, with a dipole correction. Its k-mesh is 2×2 shifted for structures and 3×3 for energies, which are extrapolated from a Gaussian smearing of 0.2 eV. Each energy had a search for lower electronic states. rev-vdW-DF2's also tested for a magnet, and the other methods have spin only where it found one. In a bond or a structure the slab's atoms are marked (s) and the layer's (l), and z is from the slab's highest atom under the layer alone. Atoms count as bonded within 1.22 times the sum of their covalent radii plus 0.1 Å, and hollows of different stacking aren't told apart. Wavenumbers are with the slab held still, so by the reduced mass the stretch of a bond to one of its atoms is too low, by up to about half where that atom is much the lighter. The layer is held still too, so the stretch of a heavy atom's bond to one of its light atoms can be several times too low. The layer's copies are spectators, and whatever the equation names is added to them. Every structure has that same count, which stay whole on the slab but are arranged anew, and its energy is taken against the layer alone, as its own search arranged it, which needn't be the lowest way. What is added can squeeze the spectators into the rest of a small cell, which can cost more than on a wide face at this coverage. Only a metal atom that is added, bare or in a complex, may bond to spectators, and not if one of its ligands is their like. Any other bond to one counts as another species, and so as another step. Whether such a layer would form, or last at a process's temperature, isn't tested here.", "the_layer_alone_in_rev-vdW-DF2": {"copies_by_their_bonds": {"C to 1 Rh": 4}}, "known_errors": ["Against 9 binding energies of H, O and small molecules on Ru, Rh and Ir, derived from measurements, the mean absolute error was 0.33 eV (29% of the mean size) in rev-vdW-DF2, 0.49 (43%) in r²SCAN+rVV10, 0.33 (29%) in optB88-vdW and 0.29 (25%) in RPBE. In rev-vdW-DF2, all of them were too strong. RPBE's error is mostly that of NH₃ and two alkanes, which it binds too weakly or not at all. In rev-vdW-DF2, 7 differences between them of over 0.2 eV (0.61 on average) were 25% off, and 100% had the right sign. So rev-vdW-DF2 missed our pass mark (0.2 eV and 25%, with differences under 50% off and 85% right in sign). Trends between faces are barely tested. No measured case had a halogen, a precursor or a large ligand, or was on Mo or a compound.", "In all 26 whole reactions that were checked against tabulated enthalpies (of metal halides, carbonyls and RuO₄), all four methods put the way from the gaseous precursor to the film too far uphill, by a mean 1.6 to 1.9 eV a molecule (47% to 57% of the mean size). Their spread doesn't show this error, and how it's shared among the steps is unknown.", "That check is of clean faces. Among spectators only two values were checked, water's binding among O on Ru and CO's barrier to burning among O on Rh (with 0.44 of a layer, against the measured 0.5), and the mean absolute error was 0.18 eV (20% of the mean size) in rev-vdW-DF2, 0.33 (37%) in r²SCAN+rVV10, 0.18 (21%) in optB88-vdW and 0.27 (30%) in RPBE. These are too few for a pass.", "A lower arrangement may exist. A fragment that is no step's reactant has seldom had such a start.", "Of 161 random states and tops on covered faces, a search twice as long from another seed found one lower by over 0.1 eV for 29 (18%), by 1.12 eV at most, and only a higher one for 25. It found one for 1 of the 2 that had none.", "In 14 random cases with no spin in the narrower cells, VASP's r²SCAN+rVV10 gave the saddles' heights over their two ends within 0.008 eV of this program's on average (1.0% of their mean size), and 0.04 eV at worst."], "search": "The learned potential PET-MAD relaxed 56 starts, and then 48 changes to the lowest. The starts brought the free molecule down onto the layer or into a hole in it, or took its poses from the clean face, so a lower form may lie behind a barrier. One more had DFT's state on the clean face, held while the spectators settled. Some were set aside, as it broke up (21 starts). Another learned potential relaxed the lowest again. DFT relaxed 5 of the proposed structures.", "reaction": "RhF6(g) → RhF6*", "its_energy_eV": {"covered": {"rev-vdW-DF2": -6.78, "r²SCAN+rVV10": -7.54, "optB88-vdW": -7.18, "RPBE": -4.68, "range": "2.86 eV, 44% of their mean size (0.76 eV without RPBE)", "signs": "agree"}}, "in_rev-vdW-DF2": {"bonded": "Rh to 1 Rh; F to 1 Al (×3)", "bonds_to_the_slab_Å": {"Rh1–Rh(s)": [2.95], "F2–Al(s)": [1.77], "F3–Al(s)": [1.77], "F4–Al(s)": [1.79]}, "own_bonds_Å": {"Rh1–F2": 2.22, "Rh1–F3": 2.23, "Rh1–F4": 2.14, "Rh1–F5": 1.91, "Rh1–F6": 1.89, "Rh1–F7": 1.88}, "bader_charge_e": -2.53, "bader_charges_e": {"Rh1": 1.53, "F2": -0.82, "F3": -0.82, "F4": -0.81, "F5": -0.56, "F6": -0.52, "F7": -0.52}, "work_function_eV": {"the_layer_alone": 4.43, "with_it": 6.0}, "to_the_nearest_spectators_Å": ["F6–H(l) 2.15", "F2–H(l) 2.15", "F2–H(l) 2.35"], "structure_Å": "Rh1 0.00 0.00 2.67; F2 1.02 -1.72 1.71; F3 0.22 2.01 1.71; F4 -1.96 -0.43 1.92; F5 1.78 0.38 3.24; F6 -0.88 1.22 3.80; F7 -0.34 -1.48 3.77; Rh(s) 0.46 -0.04 -0.25; Al(s) 1.37 -2.50 0.16; Al(s) -0.47 2.42 0.13; Al(s) -2.11 -0.06 0.18; H(l) -2.45 1.86 2.47; H(l) 1.16 -3.35 3.12; H(l) 3.07 -2.59 2.48"}, "notes": ["So that value says nothing of the layer's effect, and isn't given."], "doubts": ["Some of these results are doubtful; see the notes after them."], "notes_on_the_results": {"doubts": ["In rev-vdW-DF2 1 of 5 starts of RhF6* didn't stay as they were. The lowest of those became RhF5* + F*, 0.57 eV below the given state, which may be short-lived.", "On PET-MAD 21 of 56 starts of RhF6* broke up, so it may split where it reaches the slab, as most of those starts put it in a ready hole in the layer. Its state is only the lowest that stayed whole."]}, "run_times": ["a search for a fragment's layers with the learned potential PET-MAD (148 atoms): 6,263 s on 16 vCPUs (AMD EPYC).", "anneals by molecular dynamics, and relaxations with a learned potential, and not DFT (92 atoms): 161 s on one shared H100.", "relaxations with a learned potential, and not DFT, 2 runs (92 to 99 atoms): 2 s each on one shared H100.", "rev-vdW-DF2 relaxation of a slab in our DFT code, 10 runs (92 to 99 atoms): 83 to 323 s each on 16 vCPUs (AMD EPYC, Intel Xeon).", "rev-vdW-DF2 single point on a slab in our DFT code, with a search for lower electronic states, 3 runs (92 to 99 atoms): 28 to 508 s each on 16 vCPUs (Intel Xeon).", "a search for a fragment's poses with the learned potential PET-MAD (71 atoms): 1,091 s on 16 vCPUs (AMD EPYC).", "a search for a fragment's poses among spectators with the learned potential PET-MAD (99 atoms): 510 s on 16 vCPUs (AMD EPYC).", "a search for spectators' places around a held fragment with the learned potential PET-MAD (99 atoms): 146 s on 16 vCPUs (Intel Xeon).", "r²SCAN+rVV10 single point on a slab in our DFT code, with a search for lower electronic states, 2 runs (92 to 99 atoms): 132 to 166 s each on 16 vCPUs (AMD EPYC).", "optB88-vdW single point on a slab in our DFT code, with a search for lower electronic states, 2 runs (92 to 99 atoms): 48 to 83 s each on 16 vCPUs (AMD EPYC, Intel Xeon).", "RPBE single point on a slab in our DFT code, with a search for lower electronic states, 2 runs (92 to 99 atoms): 42 to 107 s each on 16 vCPUs (AMD EPYC, Intel Xeon).", "rev-vdW-DF2 force constants of an adsorbate by finite differences in our DFT code, 2 runs (99 atoms): 581 to 609 s each on 16 vCPUs (Intel Xeon)."]}